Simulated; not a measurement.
{"formula": "KNa2BiI6", "space_group": "C2", "property": "orbital make-up of the electronic states", "method": {"name": "r²SCAN+rVV10, with Löwdin's projections of the states", "program": "our DFT code", "known_error": "In our tests on 61 crystals, our DFT code and VASP agreed within 0.05 eV on a centre and 1 point on a share nine times in ten, but another choice of orbitals often changes a share by 10 to 60% of itself, and typically moves a centre by 0.1 eV, or by 0.3 for an early metal's d and 0.7 for a metal's p."}, "notes": ["Our DFT code projects the states on free atoms' orbitals, made orthogonal by Löwdin's method, and our own script averages over energy, so counts and shares are approximate.", "A shell's centre is the mean energy of the middle 80% of its filled states, over all its element's atoms, and its marks are the means around their 10% and 90% points. Its count includes its share of the bonds, so a formally empty shell has one too.", "Energies are from the valence-band top, and states are counted down to −17 eV. A shell may have gaps between its marks, so its centre is a mean and needn't be a level. Weight in a distant band can pull a mark far out, and the centre too.", "The shares of the highest filled and the lowest empty state are means over any states that are degenerate with them. Those within 0.3 eV can differ, since a flatter band nearby can outweigh that state.", "The rest of the states lies in shells that aren't named, such as most elements' outer s, or in no orbital, as between the atoms. Most metals' empty p shells aren't projected on, so their neighbours' counts and shares take in part of that weight.", "These states are calculated without spin–orbit coupling, which would split Bi 6p and I 5p.", "The remaining notes are on the crystal's structure and ground state.", "Without spin–orbit coupling, the gap in r²SCAN+rVV10 of a compound of Pb, Bi or Po can be far wider than the real one, as it is in PbTe and Bi₂Te₃.", "With spin–orbit coupling a gap in r²SCAN+rVV10 is usually too narrow, so it needn't be nearer the real one than the gap without."], "structure": {"cell": {"a": 8.169, "b": 13.625, "c": 7.747, "beta": 111.04}, "sites": [["K", "2a", 0, 0, 0], ["Na", "2a", 0, 0.6687, 0], ["Na", "2b", 0, 0.4984, 0.5], ["Bi", "2a", 0, 0.331, 0], ["I", "4c", 0.2273, 0.494, 0.2515], ["I", "4c", 0.2206, 0.3227, 0.7484], ["I", "4c", 0.2336, 0.681, 0.7439]], "relaxed_in": "r²SCAN+rVV10", "starting_structure": "a calculated one, made by putting other elements into a structure from the Materials Project or the Crystallography Open Database and relaxing it with the learned potential PET-OMat"}, "values": {"filled_shells": {"K 3p": {"electrons_per_atom": 6.0, "centre_eV": -12.43, "lower_mark_eV": -12.5, "upper_mark_eV": -12.1}, "Bi 6s": {"electrons_per_atom": 2.0, "centre_eV": -9.87, "lower_mark_eV": -12.2, "upper_mark_eV": -4.3}, "Bi 6p": {"electrons_per_atom": 2.3, "centre_eV": null, "lower_mark_eV": null, "upper_mark_eV": -2.1}, "I 5p": {"electrons_per_atom": 5.5, "centre_eV": -0.97, "lower_mark_eV": -2.5, "upper_mark_eV": -0.2}}, "shares_within_0.3_eV_of_the_valence_band_top_percent": {"I 5p": 96, "Bi 6s": 3, "the rest": 1}, "shares_within_0.3_eV_of_the_conduction_band_bottom_percent": {"Bi 6p": 57, "I 5p": 30, "the rest": 13}, "shares_of_the_highest_filled_state_percent": {"I 5p": 91, "Bi 6s": 8, "the rest": 1}, "shares_of_the_lowest_empty_state_percent": {"Bi 6p": 58, "I 5p": 29, "the rest": 13}}, "ground_state": {"method": "r²SCAN+rVV10", "program": "our DFT code", "energy_above_hull_meV_per_atom": 26, "magnetic_order": "none"}, "notes_on_the_results": {"notes": ["Part of Bi 6p lies far down, among the s bands, which pull its lower mark down to −9.1 eV, and can pull its centre too, which comes out at −3.09 eV, so neither is given as a value.", "The highest energy at which K 3p holds most of the states is −12.40 eV, and the next band begins 0.15 eV above that."]}, "run_times": {"this_property": ["Our DFT code, r²SCAN+rVV10 single point with density of states (10 atoms, 4×4×4 k-mesh, 648-point k-mesh for the density of states): 1.9 min on 16 vCPUs (Intel Xeon)."]}}